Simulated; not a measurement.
{"series": "Light impurities in Co, between the sites", "what_changes": "the guest", "about": "These values are gathered from the members' own records, and the series may have further members that aren't given here. A pair of members is compared in the methods that have both. The methods disagree on it if two put it in opposite orders, each by more than any stated margin, and it's otherwise too close to tell if one is within that margin. Signs are counted likewise. A percentage is null where the mean size is within the margin. Agreement between methods doesn't show that they're right.", "quantities": [{"quantity": "the static solution energy from the guest's element, in eV", "methods_and_checks": [{"for": ["H"], "about": "Calculated in VASP, in an ideal crystal, at RPBE's structures, which began from learned potentials' searches. The other methods are single points. A check against measurements of hydrogen in metals met our marks for the heats of solution, solubilities and vacancies' binding or dissociation energies."}, {"for": ["He"], "about": "Calculated in VASP, in an ideal crystal, at RPBE's structures, which began from learned potentials' searches. The other methods are single points. A check against measurements of helium in metals had too few cases for a verdict."}, {"for": ["B", "C", "N", "O"], "about": "Calculated in VASP, in an ideal crystal, at RPBE's structures, which began from learned potentials' searches. The other methods are single points. A check against measurements of B, C, N or O in metals missed our marks for the heats of solution."}, {"for": ["F", "P", "S", "Ar", "Br"], "about": "Calculated in VASP, in an ideal crystal, at RPBE's structures, which began from learned potentials' searches. The other methods are single points. We found no sound measurement for this sort of guest and host, so these values are unchecked."}], "members": [{"member": "H", "note": "The guest's element is taken as H₂ gas.", "RPBE": 0.22, "r²SCAN": 0.15, "PBEsol": -0.14}, {"member": "He", "note": "The guest's element is taken as He gas.", "RPBE": 4.73, "r²SCAN": 4.62, "PBEsol": 4.64}, {"member": "B", "note": "The guest's element is taken as α-rhombohedral B.", "RPBE": 0.59, "r²SCAN": 0.91, "PBEsol": 0.63}, {"member": "C", "note": "The guest's element is taken as diamond, which is not its standard state.", "RPBE": 0.74, "r²SCAN": 1.15, "PBEsol": 0.66}, {"member": "N", "note": "The guest's element is taken as N₂ gas.", "RPBE": 0.88, "r²SCAN": 0.73, "PBEsol": 0.11}, {"member": "O", "note": "The guest's element is taken as O₂ gas.", "RPBE": 0.27, "r²SCAN": -0.34, "PBEsol": -0.12}, {"member": "F", "note": "The guest's element is taken as F₂ gas.", "RPBE": 1.64, "r²SCAN": 0.97, "PBEsol": 1.84}, {"member": "P", "note": "The guest's element is taken as P₂ gas, which is not its standard state.", "RPBE": 1.16, "r²SCAN": 1.28, "PBEsol": 0.82}, {"member": "S", "note": "The guest's element is taken as S₂ gas, which is not its standard state.", "RPBE": 2.0, "r²SCAN": 2.13, "PBEsol": 1.52}, {"member": "Ar", "note": "The guest's element is taken as Ar gas. Its own record lists a doubt.", "RPBE": 11.29, "r²SCAN": 11.07, "PBEsol": 11.37}, {"member": "Br", "note": "The guest's element is taken as Br₂ gas, which is not its standard state. Its own record lists a doubt.", "RPBE": 6.78, "r²SCAN": 6.71, "PBEsol": 6.73}], "agreement": {"margin": 0.03, "all methods": {"on_each_member's_sign": {"agree": 9, "disagree": 2}, "on_each_pair's_order": {"agree": 48, "disagree": 6, "too_close_to_tell": 1}}, "r²SCAN against RPBE": {"on_each_member's_sign": {"agree": 10, "disagree": 1}, "on_each_pair's_order": {"agree": 50, "disagree": 5}, "mean_difference": -0.0836, "mean_absolute_difference_as_percent_of_the_mean_size": 9.5, "mean_absolute_difference_in_changes_between_members_as_percent_of_their_mean_size": 11.1}, "PBEsol against RPBE": {"on_each_member's_sign": {"agree": 9, "disagree": 2}, "on_each_pair's_order": {"agree": 50, "disagree": 3, "too_close_to_tell": 2}, "mean_difference": -0.204, "mean_absolute_difference_as_percent_of_the_mean_size": 9.5, "mean_absolute_difference_in_changes_between_members_as_percent_of_their_mean_size": 9.5}}}, {"quantity": "the static migration barrier in the easiest direction, in eV", "methods_and_checks": [{"for": ["H"], "about": "Calculated in VASP, in an ideal crystal, at RPBE's structures, which began from learned potentials' searches. The other methods are single points. A check against measurements of hydrogen in metals missed our marks for the activation energies."}, {"for": ["He", "F", "P", "S", "Ar", "Br"], "about": "Calculated in VASP, in an ideal crystal, at RPBE's structures, which began from learned potentials' searches. The other methods are single points. We found no sound measurement for this sort of guest and host, so these values are unchecked."}, {"for": ["B", "C", "N", "O"], "about": "Calculated in VASP, in an ideal crystal, at RPBE's structures, which began from learned potentials' searches. The other methods are single points. A check against measurements of B, C, N or O in metals missed our marks for the diffusivities."}], "members": [{"member": "H", "RPBE": 0.52, "r²SCAN": 0.57, "PBEsol": 0.62}, {"member": "He", "note": "With vacancies in equilibrium, RPBE has only about 10^-5 of the guests as interstitials at 400 °C. Its own record lists a doubt.", "RPBE": 0.06, "r²SCAN": 0.11, "PBEsol": 0.06}, {"member": "B", "RPBE": 0.9, "r²SCAN": 0.85, "PBEsol": 0.99}, {"member": "C", "RPBE": 1.28, "r²SCAN": 1.23, "PBEsol": 1.42}, {"member": "N", "RPBE": 1.21, "r²SCAN": 1.36, "PBEsol": 1.36}, {"member": "O", "RPBE": 0.86, "r²SCAN": 0.93, "PBEsol": 1.02}, {"member": "F", "note": "With vacancies in equilibrium, RPBE has only about 10^-8 of the guests as interstitials at 400 °C.", "RPBE": 0.43, "r²SCAN": 0.41, "PBEsol": 0.56}, {"member": "P", "note": "With vacancies in equilibrium, RPBE has only about 10^-18 of the guests as interstitials at 400 °C.", "RPBE": 0.34, "r²SCAN": 0.24, "PBEsol": 0.35}, {"member": "S", "note": "With vacancies in equilibrium, RPBE has only about 10^-14 of the guests as interstitials at 400 °C.", "RPBE": 0.5, "r²SCAN": 0.45, "PBEsol": 0.54}, {"member": "Ar", "note": "With vacancies in equilibrium, RPBE has only about 10^-26 of the guests as interstitials at 400 °C. Its own record lists a doubt.", "RPBE": 0.28, "r²SCAN": 0.38, "PBEsol": 0.27}, {"member": "Br", "note": "With vacancies in equilibrium, RPBE has only about 10^-27 of the guests as interstitials at 400 °C. Its own record lists a doubt.", "RPBE": 0.12, "r²SCAN": 0.18, "PBEsol": 0.14}], "agreement": {"margin": 0.03, "all methods": {"on_each_member's_sign": {"agree": 11, "disagree": 0}, "on_each_pair's_order": {"agree": 49, "disagree": 3, "too_close_to_tell": 3}}, "r²SCAN against RPBE": {"on_each_member's_sign": {"agree": 11, "disagree": 0}, "on_each_pair's_order": {"agree": 50, "disagree": 3, "too_close_to_tell": 2}, "mean_difference": 0.0191, "mean_absolute_difference_as_percent_of_the_mean_size": 11.5, "mean_absolute_difference_in_changes_between_members_as_percent_of_their_mean_size": 18.6}, "PBEsol against RPBE": {"on_each_member's_sign": {"agree": 11, "disagree": 0}, "on_each_pair's_order": {"agree": 52, "disagree": 0, "too_close_to_tell": 3}, "mean_difference": 0.0755, "mean_absolute_difference_as_percent_of_the_mean_size": 13.1, "mean_absolute_difference_in_changes_between_members_as_percent_of_their_mean_size": 15.8}}}, {"quantity": "log₁₀ of a lone interstitial's diffusivity in m²/s, in the fastest direction at 400 °C, by transition-state theory with the guest's own vibrations", "methods_and_checks": [{"for": ["H"], "about": "Calculated in VASP, in an ideal crystal, at RPBE's structures, which began from learned potentials' searches. The other methods are single points. A check against measurements of hydrogen in metals missed our marks for the activation energies."}, {"for": ["He", "F", "P", "S", "Ar", "Br"], "about": "Calculated in VASP, in an ideal crystal, at RPBE's structures, which began from learned potentials' searches. The other methods are single points. We found no sound measurement for this sort of guest and host, so these values are unchecked."}, {"for": ["B", "C", "N", "O"], "about": "Calculated in VASP, in an ideal crystal, at RPBE's structures, which began from learned potentials' searches. The other methods are single points. A check against measurements of B, C, N or O in metals missed our marks for the diffusivities."}], "members": [{"member": "H", "RPBE": -10.4, "r²SCAN": -10.7, "PBEsol": -11.1}, {"member": "He", "note": "With vacancies in equilibrium, RPBE has only about 10^-5 of the guests as interstitials at 400 °C. Its own record lists a doubt.", "RPBE": -7.3, "r²SCAN": -7.7, "PBEsol": -7.1}, {"member": "B", "RPBE": -12.4, "r²SCAN": -12.0, "PBEsol": -13.1}, {"member": "C", "RPBE": -15.1, "r²SCAN": -14.8, "PBEsol": -16.2}, {"member": "N", "RPBE": -15.2, "r²SCAN": -16.4, "PBEsol": -16.3}, {"member": "O", "RPBE": -12.7, "r²SCAN": -13.3, "PBEsol": -14.0}, {"member": "F", "note": "With vacancies in equilibrium, RPBE has only about 10^-8 of the guests as interstitials at 400 °C.", "RPBE": -9.7, "r²SCAN": -9.7, "PBEsol": -10.6}, {"member": "P", "note": "With vacancies in equilibrium, RPBE has only about 10^-18 of the guests as interstitials at 400 °C.", "RPBE": -8.9, "r²SCAN": -8.6, "PBEsol": -9.0}, {"member": "S", "note": "With vacancies in equilibrium, RPBE has only about 10^-14 of the guests as interstitials at 400 °C.", "RPBE": -10.1, "r²SCAN": -9.7, "PBEsol": -10.4}, {"member": "Ar", "note": "With vacancies in equilibrium, RPBE has only about 10^-26 of the guests as interstitials at 400 °C. Its own record lists a doubt.", "RPBE": -8.6, "r²SCAN": -9.4, "PBEsol": -8.5}, {"member": "Br", "note": "With vacancies in equilibrium, RPBE has only about 10^-27 of the guests as interstitials at 400 °C. Its own record lists a doubt.", "RPBE": -8.3, "r²SCAN": -9.1, "PBEsol": -8.3}], "agreement": {"margin": 0.3, "all methods": {"on_each_member's_sign": {"agree": 11, "disagree": 0}, "on_each_pair's_order": {"agree": 46, "disagree": 2, "too_close_to_tell": 7}}, "r²SCAN against RPBE": {"on_each_member's_sign": {"agree": 11, "disagree": 0}, "on_each_pair's_order": {"agree": 46, "disagree": 1, "too_close_to_tell": 8}, "mean_difference": -0.245, "mean_absolute_difference_as_percent_of_the_mean_size": 4.6, "mean_absolute_difference_in_changes_between_members_as_percent_of_their_mean_size": 21.1}, "PBEsol against RPBE": {"on_each_member's_sign": {"agree": 11, "disagree": 0}, "on_each_pair's_order": {"agree": 49, "disagree": 0, "too_close_to_tell": 6}, "mean_difference": -0.536, "mean_absolute_difference_as_percent_of_the_mean_size": 5.5, "mean_absolute_difference_in_changes_between_members_as_percent_of_their_mean_size": 20.3}}}]}